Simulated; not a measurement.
{"formula": "W3MoTe6Se2", "space_group": "P-6m2", "property": "orbital make-up of the electronic states", "method": {"name": "r²SCAN+rVV10, with Löwdin's projections of the states", "program": "our DFT code", "known_error": "In our tests on 61 crystals, our DFT code and VASP agreed within 0.05 eV on a centre and 1 point on a share nine times in ten, but another choice of orbitals often changes a share by 10 to 60% of itself, and typically moves a centre by 0.1 eV, or by 0.3 for an early metal's d and 0.7 for a metal's p."}, "notes": ["Our DFT code projects the states on free atoms' orbitals, made orthogonal by Löwdin's method, and our own script averages over energy, so counts and shares are approximate.", "A shell's centre is the mean energy of the middle 80% of its filled states, over all its element's atoms, and its marks are the means around their 10% and 90% points. Its count includes its share of the bonds, so a formally empty shell has one too.", "Energies are from the valence-band top, and states are counted down to −17 eV. A shell may have gaps between its marks, so its centre is a mean and needn't be a level. Weight in a distant band can pull a mark far out, and the centre too.", "The shares of the highest filled and the lowest empty state are means over any states that are degenerate with them. Those within 0.3 eV can differ, since a flatter band nearby can outweigh that state.", "The rest of the states lies in shells that aren't named, such as most elements' outer s, or in no orbital, as between the atoms. Most metals' empty p shells aren't projected on, so their neighbours' counts and shares take in part of that weight.", "These states are calculated without spin–orbit coupling, which would split Se 4p, Te 5p and W 5d, and could mix or swap the make-up of the band edges.", "The remaining notes are on the crystal's structure and ground state.", "The ground state's two gaps alone don't show whether spin–orbit coupling has inverted the bands.", "With spin–orbit coupling a gap in r²SCAN+rVV10 is usually too narrow, unless the bands are inverted, so it needn't be nearer the real one than the gap without."], "caution": "The crystal's structure or ground state is in some doubt; see the notes after the results.", "structure": {"cell": {"a": 3.474, "c": 27.927}, "sites": [["W", "1a", 0, 0, 0], ["W", "2h", "1/3", "2/3", 0.2433], ["Mo", "1b", 0, 0, 0.5], ["Te", "2g", 0, 0, 0.178], ["Te", "2g", 0, 0, 0.3087], ["Te", "2h", "1/3", "2/3", 0.4348], ["Se", "2h", "1/3", "2/3", 0.0576]], "relaxed_in": "r²SCAN+rVV10", "starting_structure": "a calculated one from the Alexandria database"}, "values": {"filled_shells": {"W 5d": {"electrons_per_atom": 5.1, "centre_eV": -2.75, "lower_mark_eV": -7.0, "upper_mark_eV": -0.7}, "Mo 4d": {"electrons_per_atom": 5.5, "centre_eV": -2.37, "lower_mark_eV": -6.3, "upper_mark_eV": -0.6}, "Te 5s": {"electrons_per_atom": 1.8, "centre_eV": -11.4, "lower_mark_eV": -12.8, "upper_mark_eV": -6.5}, "Te 5p": {"electrons_per_atom": 4.1, "centre_eV": -3.25, "lower_mark_eV": -5.7, "upper_mark_eV": -1.0}, "Se 4p": {"electrons_per_atom": 4.3, "centre_eV": -4.01, "lower_mark_eV": -6.2, "upper_mark_eV": -2.0}}, "shares_within_0.3_eV_of_the_valence_band_top_percent": {"W 5d": 57, "Te 5p": 19, "Mo 4d": 16, "Se 4p": 2, "Te 5s": 1, "the rest": 5}, "shares_within_0.3_eV_of_the_conduction_band_bottom_percent": {"W 5d": 86, "Se 4p": 5, "the rest": 9}, "shares_of_the_highest_filled_state_percent": {"W 5d": 68, "Te 5p": 16, "Mo 4d": 13, "the rest": 3}, "shares_of_the_lowest_empty_state_percent": {"W 5d": 86, "Se 4p": 4, "the rest": 10}}, "ground_state": {"method": "r²SCAN+rVV10", "program": "our DFT code", "energy_above_hull_meV_per_atom": 41, "magnetic_order": "none"}, "notes_on_the_results": {"notes": ["The remaining notes are on the crystal's structure and ground state.", "In r²SCAN+rVV10, a gap as narrow as this crystal's is often half the real one, or less."]}, "run_times": {"this_property": ["Our DFT code, r²SCAN+rVV10 single point with density of states (12 atoms, 300 k-points, 972-point k-mesh for the density of states): 39 s on 16 vCPUs (AMD EPYC)."]}}